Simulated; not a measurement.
{"formula": "Na4IrO5", "space_group": "P-1", "property": "Mössbauer parameters", "of": {"nucleus": "193Ir"}, "method": {"name": "r²SCAN", "program": "dft", "known_error": "These runs use the DFT code's usual PAW data, as the ground state did."}, "notes": ["The hyperfine field rests on the calculated magnetic order, leaves out its orbital and dipolar parts, which can be as large, and isn't given as a value. It has hardly been tested at this nucleus, and may be several times off.", "Spin–orbit coupling is left out, which can move the gradients at and beside Ir. In our tests it moved some heavy elements' by next to nothing, and Bi's in Bi₂Se₃ by over half.", "The gradients are those of the magnetic state, whose order, uneven filling of the orbitals or slight distortion can give a site a gradient or an asymmetry that the structure's symmetry forbids.", "The gradient at Ir depends on how its open d shell is filled, which spin–orbit coupling, left out here, can change. In our tests on four salts of Fe with nearly degenerate d orbitals, the splittings were mostly 1.6 to 3 times too large.", "The remaining notes are on the crystal's structure and ground state.", "With spin–orbit coupling a gap in r²SCAN is usually too narrow, so it needn't be nearer the real one than the gap without.", "The magnetic orders were compared without spin–orbit coupling, which is strong on Ir, and can change which is lowest.", "r²SCAN can choose the wrong magnetic order, or give one to a crystal that really has none."], "caution": "The crystal's structure or ground state is in some doubt; see the notes after the results.", "structure": {"cell": {"a": 5.617, "b": 5.631, "c": 8.433, "alpha": 109.2, "beta": 101.54, "gamma": 102}, "sites": [["Na", "1a", 0, 0, 0], ["Na", "1f", 0.5, 0, 0.5], ["Na", "2i", 0.0853, 0.198, 0.7041], ["Na", "2i", 0.202, 0.4001, 0.4008], ["Na", "2i", 0.2918, 0.5827, 0.0967], ["Ir", "2i", 0.3971, 0.8013, 0.7979], ["O", "2i", 0.1001, 0.6275, 0.8439], ["O", "2i", 0.1891, 0.8169, 0.5956], ["O", "2i", 0.3028, 0.0198, 0.2422], ["O", "2i", 0.3856, 0.1572, 0.9626], ["O", "2i", 0.4412, 0.4705, 0.6823]], "relaxed_in": "r²SCAN", "starting_structure": "a guess, made by putting other elements into another crystal's structure, and relaxing or resizing it with learned potentials"}, "values": {"sites": {"Ir": {"isomer_shift_mm_per_s": 0.78, "quadrupole_splitting_mm_per_s": -2.99, "Vzz_1e21_V_per_m2": -19.0, "asymmetry": 0.36, "Vzz_axis": "towards a neighbouring O", "contact_hyperfine_field_T": null}}}, "ground_state": {"method": "r²SCAN", "program": "dft", "energy_above_hull_meV_per_atom": 0, "magnetic_order": "antiferromagnetic"}, "notes_on_the_results": {"notes": ["The parameters are for atoms at rest. Velocities are for the γ ray of 73 keV. The splitting has the sign of eQVzz, for the ground level's tabulated quadrupole moment Q of +751 mb (Stone, IAEA, INDC(NDS)-0833, 2021).", "At Ir the calculation gives a contact hyperfine field of size 94.6 T.", "By Löwdin's projections in the DFT code, Ir's d orbitals hold 6.59 electrons, and dxy + dx²−y² − (dxz + dyz)/2 − dz² is 0.00, with z along the axis of Vzz. These counts move charge from anions to cations, so they compare only between sites with like neighbours, and to about 0.03 electron. A positive imbalance makes Vzz more positive, but uneven p orbitals, which aren't counted, often outweigh it.", "The isomer shift is against Ir metal, from the density at the nucleus by a straight line that is fitted to the measured shifts of 7 sites. So few sites make the known error itself unsure, and five of them are complex ions, which we calculated in salts of our own choice.", "The remaining notes are on the crystal's structure and ground state.", "The ground state's band edges weren't searched for again with spin–orbit coupling, so its gap with that may be too wide.", "Without a U, the gap in r²SCAN of a compound with moments on an open d shell can be several times too narrow."]}, "run_times": {"this_property": ["r²SCAN single point with electric field gradients (40 atoms, 96 k-points, spin-polarised): 41 s on 16 vCPUs (Intel Xeon).", "r²SCAN single point (40 atoms, 96 k-points, spin-polarised): 64 s on 16 vCPUs (AMD EPYC).", "Together these used 28 vCPU-minutes."]}}